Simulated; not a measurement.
{"formula": "Mn3Co", "space_group": "P4/mmm", "property": "relaxed structure and formation energy", "method": {"name": "r²SCAN", "program": "dft", "known_error": "On magnetic metals in our tests, it missed measured formation enthalpies by 0.08 eV per atom and volumes by 2% on average. Its competing phases and elements may have used any of our builds. Put on one zero, their energies agreed within 0.13 meV per atom in nine of ten, but about one magnetic run in fifty ended in another state."}, "notes": ["A learned potential took the relaxation's first steps, and DFT finished it. No distortion of lower symmetry was looked for, except any that an order of spins or orbitals brings, so the crystal may be unstable against one.", "The hull is built from a list of measured and predicted phases of these elements, in the same method. Most of those were relaxed by a learned potential and then loosely by DFT, which in a few left the potential's cell as it was.", "In our tests the cohesive energies of 22 transition metals missed by 0.4 eV per atom on average, and a compound carries its elements' errors in proportion.", "The states at the Fermi level are averaged over about 0.1 eV.", "A label such as Mn1 counts that element's sites, in the structure's order.", "The formation energy is relative to antiferromagnetic δ-Mn (lower in r²SCAN than its usual form) and ferromagnetic fcc Co (lower in r²SCAN than its usual form).", "r²SCAN puts the magnetic metals Cr, Fe and Co too low in energy beside many of their compounds, so one that has been made can seem unstable, most of all where that element is among its competing phases. In our tests, the formation energies of CoSb, Co₂P, Zr₂Co, HfCo₂, FeGe, FeSi and Cr₃Si lay about 0.1 to 0.2 eV per atom above measured ones, but those of Pt's alloys with Cr or Fe (CrPt₃, FePt, FePt₃ and Fe₃Pt) lay about as far below.", "r²SCAN can give a metal moments that are too large, or that the real one lacks, and can choose the wrong order.", "r²SCAN's large moments on Mn made several metals' volumes over 5% too large in our tests."], "caution": "Some of these results are doubtful; see the notes after them.", "values": {"formation_energy_eV_per_atom": -0.097, "energy_above_hull_meV_per_atom": 73, "cohesive_energy_eV_per_atom": 3.7, "band_gap_eV": 0.0, "states_at_fermi_level_per_eV_per_atom": 0.67, "unenhanced_sommerfeld_coefficient_mJ_per_K2_per_mol_of_atoms": 1.58, "density_g_per_cm3": 7.19, "volume_Å3_per_atom": 12.92, "magnetic_order": "ferrimagnetic", "kind_of_order_is_decided_in_this_method": true, "net_moment_μB_per_formula_unit": 4.71, "dimensions_of_bonding": 3, "is_polar": false, "nearest_neighbours_Å": {"Mn–Co": 2.57, "Mn–Mn": 2.57}, "neighbours": {"Mn1": "8 Mn at 2.57 Å and 4 Co at 2.86 Å", "Mn2": "8 Mn (4 at 2.57 and 4 at 2.86 Å) and 4 Co at 2.57 Å", "Co": "12 Mn (8 at 2.57 and 4 at 2.86 Å)"}, "shortest_distances_of_other_pairs_Å": {"Co–Co": 3.15}, "lowest_mixture_of_other_formulas": [{"formula": "Mn2Co", "space_group": "I4/mmm", "share_of_atoms": 0.75, "formation_energy_eV_per_atom": -0.227, "structure_is_from": "our own calculations"}, {"formula": "Mn", "share_of_atoms": 0.25}], "energy_above_that_mixture_meV_per_atom": 73}, "structure": {"cell": {"a": 4.049, "c": 3.153}, "sites": [["Mn", "1a", 0, 0, 0], ["Mn", "2e", 0, 0.5, 0.5], ["Co", "1c", 0.5, 0.5, 0]], "relaxed_in": "r²SCAN", "before_relaxation": {"source": "a calculated one from the Alexandria database", "space_group": "Pmm2", "cell": {"a": 2.472, "b": 3.968, "c": 4.309}, "sites": [["Mn", "1a", 0, 0, 0], ["Mn", "1b", 0, 0.5, 0.3307], ["Mn", "1c", 0.5, 0, 0.5011], ["Co", "1d", 0.5, 0.5, 0.837]]}}, "notes_on_the_results": {"notes": ["The crystal's relaxation moved far from the starting structure.", "The crystal's relaxation began in space group Pmm2 with 4 atoms in the primitive cell, and ended within 0.03 Å of the higher symmetry of space group P4/mmm.", "Another structure of this formula, one from the Materials Project in space group Cmcm, lies 9 meV per atom below the crystal. That structure has a formation energy of −0.106 eV per atom and 12.9 Å³ per atom, and is listed with 8 atoms in its primitive cell. On its own mesh of k-points, that structure's gap is zero in r²SCAN."]}, "run_times": {"relaxation_and_ground_state": ["The learned potential PET-OMat, first guess at the structure, which DFT may not use (4 atoms): 12 s on 4 vCPUs (AMD EPYC).", "r²SCAN single point, 2 runs (4 atoms, spin-polarised): 98 s (224 k-points) and 2.0 min (672 k-points, light settings) on 4 vCPUs (AMD EPYC).", "r²SCAN relaxation, 17 runs (spin-polarised): from 11 s (4 atoms, 756 k-points, 6 steps) to 48 s (4 atoms, 3,960 k-points, 6 steps) on 16 vCPUs (AMD EPYC), summing to 6.9 min.", "r²SCAN single point, 45 runs (spin-polarised, light settings): from 7 s (4 atoms, 588 k-points) to 60 s (8 atoms, 300 k-points) on 4 vCPUs (AMD EPYC), summing to 13 min.", "r²SCAN single point, 2 runs (8 atoms, spin-polarised, light settings): 11 s (300 k-points) and 16 s (7×7×7 k-mesh) on 16 vCPUs (AMD EPYC).", "r²SCAN single point with band energies (4 atoms, 3,960 k-points, bands at 373 k-points, spin-polarised): 16 s on 16 vCPUs (AMD EPYC).", "Together these used 3.2 vCPU-hours."]}}